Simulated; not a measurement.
{"formula": "Rb2GeF6", "space_group": "Fm-3m", "property": "band gap under pressure", "method": {"name": "r²SCAN, from cells of slightly less and more volume with the shape and atoms relaxed, at 0 K", "program": "dft", "known_error": "In our tests of r²SCAN on nine mostly stiff crystals without moments, the gap's dE/d ln V was on average 1.0 eV from the measured one and its dE/dP 7 meV per GPa, though a soft crystal's error per GPa can be many times that."}, "notes": ["The remaining notes are on the crystal's structure and ground state.", "The gap of a halide in r²SCAN is typically 25 to 35% too narrow, by our tests."], "values": {"gap_slope_with_pressure_meV_per_GPa": 108, "gap_slope_with_log_volume_eV": -2.21, "least_direct_gap_slope_with_log_volume_eV": -2.21, "hydrostatic_bulk_modulus_GPa": 20.5}, "structure": {"cell": {"a": 8.508}, "sites": [["Rb", "8c", 0.25, 0.25, 0.25], ["Ge", "4a", 0, 0, 0], ["F", "24e", 0.2122, 0, 0]], "relaxed_in": "r²SCAN", "starting_structure": "a calculated one from the Materials Project"}, "ground_state": {"method": "r²SCAN", "program": "dft", "energy_above_hull_meV_per_atom": 0, "band_gap_eV": 7.34, "magnetic_order": "none"}, "notes_on_the_results": {"notes": ["With 2% less and more volume (steps of 0.02 in ln V), and the shape and atoms relaxed, the pressure changes by +0.43 and −0.39 GPa, which is a bulk modulus of 20.5 GPa.", "The r²SCAN gap changes by +44 meV when squeezed and by −44 meV when stretched, so dE/d ln V is −2.21 eV and dE/dP is 107.6 meV per GPa.", "The gap stays direct, so the least direct gap has nearly the same slope."]}, "run_times": {"this_property": ["r²SCAN relaxation in a fixed cell, 3 runs (9 atoms, 6×6×6 k-mesh): from 8 s (1 step) to 11 s (3 steps) on 4 vCPUs (AMD EPYC), summing to 30 s.", "r²SCAN single point with band energies, 3 runs (9 atoms, 4×4×4 k-mesh, bands at 22 k-points): 5 to 11 s each on 4 vCPUs, summing to 24 s.", "Together these used 3.6 vCPU-minutes."]}}